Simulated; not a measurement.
{"formula": "C14H12InN5O8", "space_group": "Aea2", "property": "effective masses", "method": {"name": "r²SCAN+rVV10 without spin–orbit coupling or phonons, as the bare bands' conductivity masses, averaged over each edge's carriers at 300 K", "program": "The DFT code and BoltzTraP2 26.3.1"}, "notes": ["The layers lie in the ac plane.", "A carrier's mass is the harmonic mean over directions.", "The distance to the next band is the least at one k-point, among the states within 0.1 eV of the edge.", "A density-of-states mass gives the effective density of states at 300 K, and can lie under the conductivity mass where a band isn't parabolic.", "Values are capped at 50 mₑ. A heavier mass is only rough, and the interpolation's noise can make it far too light.", "Coordinates of k are in the reciprocal axes of the conventional cell.", "The remaining notes are on the crystal's structure and ground state.", "The gap in r²SCAN+rVV10 is typically 20 to 30% too narrow, by our tests."], "caution": "Some of these results are doubtful; see the notes after them.", "structure": {"cell": {"a": 10.732, "b": 12.05, "c": 12.915}, "sites": [["In", "4a", 0, 0, -0.0035], ["C", "8b", 0.0238, 0.1717, 0.1739], ["C", "8b", 0.0513, 0.2217, 0.2681], ["C", "8b", 0.0792, 0.2881, 0.603], ["C", "8b", 0.097, 0.4433, 0.0382], ["C", "8b", 0.15, 0.1788, 0.3237], ["C", "8b", 0.1781, 0.0352, 0.8361], ["C", "8b", 0.2121, 0.0873, 0.2821], ["O", "8b", 0.1057, 0.3489, 0.525], ["O", "8b", 0.1294, 0.1987, 0.6243], ["O", "8b", 0.1275, 0.4515, 0.3015], ["O", "8b", 0.145, 0.0864, 0.9191], ["N", "4a", 0, 0, 0.6007], ["N", "8b", 0.0875, 0.0837, 0.1406], ["N", "8b", 0.1795, 0.0395, 0.1931], ["H", "8b", -0.0019, 0.2918, 0.2956], ["H", "8b", 0.0432, 0.0579, 0.6466], ["H", "8b", 0.0516, 0.3871, 0.984], ["H", "8b", 0.1506, 0.0064, 0.4977], ["H", "8b", 0.1586, 0.3984, 0.0902], ["H", "8b", 0.1784, 0.2142, 0.3972]], "relaxed_in": "r²SCAN+rVV10", "starting_structure": "a measured one from the Crystallography Open Database"}, "values": {"electron_mass_mₑ": 31, "electron_masses_by_direction_mₑ": {"along a": 19, "along c": 29, "along b": "over 50"}, "electron_mass_within_layers_mₑ": 23, "electron_density_of_states_mass_mₑ": 15, "effective_density_of_conduction_states_at_300_K_per_cm3": 1.5e+21, "conduction_bottom_at": "Γ", "distance_to_the_next_conduction_band_eV": 0.0, "hole_mass_mₑ": 7.6, "hole_masses_by_direction_mₑ": {"along a": 5.6, "along c": 5.8, "along b": 22}, "hole_mass_within_layers_mₑ": 5.7, "hole_density_of_states_mass_mₑ": 5.5, "effective_density_of_valence_states_at_300_K_per_cm3": 3.2e+20, "valence_top_at": "zone-boundary point k = (0, 0, 1)", "distance_to_the_next_valence_band_eV": 0.0}, "ground_state": {"method": "r²SCAN+rVV10", "program": "dft", "energy_above_hull_meV_per_atom": 241, "magnetic_order": "none"}, "notes_on_the_results": {"notes": ["The conduction band comes within 0.02 eV of its bottom at the zone-boundary point k = (0, 0, 1) too.", "Electrons, whose edge lies at Γ: 19.4 mₑ along a, 29.4 along c and 81 along b, with a harmonic mean of 30.7. Within the layers the mass runs from 19.4 mₑ along a to 29.4 along c, with a harmonic mean of 23.4. Their band comes within 0.02 eV of that edge at the zone-boundary point k = (0, 0, 1), where the gap counts as direct. Their density-of-states mass, with all bands and valleys, is 15.2 mₑ. At the edge's own wavevector, the next band lies 0.05 eV higher. Among the states within 0.1 eV of the edge, that vertical distance falls to zero.", "HSE06 puts a band edge in another valley, so the masses may differ from these.", "The remaining notes are on the crystal's structure and ground state.", "The crystal's relaxation moved far from the starting structure.", "Its cell's a ends 17% shorter than in the measured structure from which it began. The calculation leaves out thermal and zero-point expansion."], "on_the_method": {"known_error": "We have no test on bands as narrow as its electrons' and holes', whose masses depend strongly on the functional, and whose real carriers often hop as small polarons."}}, "run_times": {"this_property": ["r²SCAN+rVV10 single point with band energies, 5 runs (80 atoms, 16 k-points): from 21 s (bands at 18 k-points) to 3.2 min (bands at 320 k-points) on 16 vCPUs, summing to 8.9 min.", "BoltzTraP2, band interpolation and Boltzmann transport (80 atoms, 18 bands, 157 irreducible k-points): 4 s on 4 vCPUs (AMD EPYC).", "Together these used 2.4 vCPU-hours."]}}